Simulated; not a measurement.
{"formula": "Ti3S4", "space_group": "Cmmm", "property": "electric field gradients and quadrupole couplings", "method": {"name": "r²SCAN", "program": "dft", "known_error": "In our tests on 74 crystals, none a known magnet or with a U, 83 quadrupole couplings lay typically 10% from the measured ones, but small ones can be far off, and in four salts with nearly degenerate d orbitals Fe's Mössbauer splittings were mostly 1.6 to 3 times too large."}, "notes": ["The gradients are for atoms at rest. Vzz is the tensor's principal value of largest size. A coupling is the size of eQVzz/h, for the isotope's tabulated quadrupole moment Q (Stone, IAEA, INDC(NDS)-0833, 2021). A site's number counts its element's sites in the structure's order.", "The remaining notes are on the crystal's structure and ground state.", "Without a U, r²SCAN can turn an insulating sulfide or selenide with moments into a metal, as r²SCAN did GaV₄S₈ in our tests, though most such metals had no gap in HSE06 either.", "r²SCAN can give a metal moments that are too large, or that the real one lacks, and can choose the wrong order."], "caution": "Some of these results are doubtful; see the notes after them.", "values": {"sites": {"Ti1": {"Vzz_1e21_V_per_m2": -1.08, "asymmetry": 0.02, "Vzz_axis": "at 45° to its shortest bond (to S)", "isotope": "49Ti", "quadrupole_coupling_size_MHz": 6.46, "highest_NQR_line_MHz": 1.38}, "Ti2": {"Vzz_1e21_V_per_m2": -2.5, "asymmetry": 0.08, "isotope": "49Ti", "quadrupole_coupling_size_MHz": 14.9, "highest_NQR_line_MHz": 3.2}, "S1": {"Vzz_1e21_V_per_m2": -0.94, "asymmetry": 0.92, "isotope": "33S", "quadrupole_coupling_size_MHz": 1.58, "highest_NQR_line_MHz": 0.895}, "S2": {"Vzz_1e21_V_per_m2": -1.69, "asymmetry": 0.32, "isotope": "33S", "quadrupole_coupling_size_MHz": 2.83, "highest_NQR_line_MHz": 1.44}}}, "structure": {"cell": {"a": 7.068, "b": 9.735, "c": 3.482}, "sites": [["Ti", "2a", 0, 0, 0], ["Ti", "4f", 0.25, 0.25, 0.5], ["S", "4h", 0.2469, 0, 0.5], ["S", "4i", 0, 0.2558, 0]], "relaxed_in": "r²SCAN", "starting_structure": "a calculated one from the Alexandria database"}, "ground_state": {"method": "r²SCAN", "program": "dft", "energy_above_hull_meV_per_atom": 75, "magnetic_order": "ferrimagnetic", "kind_of_order_is_decided_in_this_method": false}, "notes_on_the_results": {"notes": ["At Ti1, a coarser mesh of k-points changes the gradient by 10%.", "At Ti2, a coarser mesh of k-points changes the gradient by 10%.", "At S1 and S2, a coarser mesh of k-points may change the gradient by up to a quarter, or by 0.04 × 10²¹ V/m² where it is small.", "The gradients are those of the magnetic state, whose order, uneven filling of the orbitals or slight distortion can give a site a gradient or an asymmetry that the structure's symmetry forbids. Where it makes a site's atoms differ, the largest is given. Vzz runs from −1.08 to −1.01 at Ti1, from −2.50 to −2.06 at Ti2, from −0.94 to −0.59 at S1 and from −1.69 to −1.12 at S2. An NQR line leaves out the hyperfine field of that order, which would split it.", "Where the asymmetry is near 1, Vzz's sign and axis say little.", "The remaining notes are on the crystal's structure and ground state.", "The crystal lies 75 meV per atom above another structure of this formula, one built by analogy with a form of Ti₃Se₄, in space group P6_3/m.", "The magnetic order is undecided, since the lowest states are too close to rank with confidence. Its opposed Ti moments are equal, as in an antiferromagnet, and it counts as ferrimagnetic only because the cell that was calculated lacks the symmetry that relates their sites in the structure that is given.", "In its magnetic order, a distortion shifts atoms by up to 0.03 Å, which is averaged out in the structure that is given."]}, "run_times": {"this_property": ["r²SCAN single point with electric field gradients, 2 runs (14 atoms, spin-polarised): 35 s (336 k-points) and 66 s (792 k-points) on 16 vCPUs (AMD EPYC)."]}}